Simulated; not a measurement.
{"formula": "LaYCo2O6", "space_group": "Pmc2_1", "property": "electric field gradients and quadrupole couplings", "method": {"name": "r²SCAN+U (U = 2.3 eV on Co)", "program": "dft", "known_error": "In our tests on 74 crystals, none a known magnet or with a U, 83 quadrupole couplings lay typically 10% from the measured ones, but small ones can be far off, and in four salts with nearly degenerate d orbitals Fe's Mössbauer splittings were mostly 1.6 to 3 times too large."}, "notes": ["The gradients are for atoms at rest. Vzz is the tensor's principal value of largest size. A coupling is the size of eQVzz/h, for the isotope's tabulated quadrupole moment Q (Stone, IAEA, INDC(NDS)-0833, 2021). A site's number counts its element's sites in the structure's order.", "The remaining notes are on the crystal's structure and ground state.", "In a compound of low-spin Fe, Co or Ni without moments, the gap in r²SCAN+U can be too wide as well as too narrow."], "caution": "Some of these results are doubtful; see the notes after them.", "structure": {"cell": {"a": 7.542, "b": 5.286, "c": 5.366}, "sites": [["La", "2a", 0, 0.2429, 0], ["Y", "2b", 0.5, 0.2622, 0.0927], ["Co", "4c", 0.2578, 0.2476, 0.5378], ["O", "2a", 0, 0.3101, 0.5401], ["O", "2b", 0.5, 0.1598, 0.5126], ["O", "4c", 0.2227, 0.0449, 0.2428], ["O", "4c", 0.3026, 0.4593, 0.8261]], "relaxed_in": "r²SCAN+U (U = 2.3 eV on Co)", "starting_structure": "a guess, made by putting other elements into another crystal's structure, and relaxing or resizing it with learned potentials"}, "values": {"sites": {"La": {"Vzz_1e21_V_per_m2": -10.9, "asymmetry": 0.96, "isotope": "139La", "quadrupole_coupling_size_MHz": 54.5, "highest_NQR_line_MHz": 10.5}, "Y": {"Vzz_1e21_V_per_m2": -6.09, "asymmetry": 0.5}, "Co": {"Vzz_1e21_V_per_m2": -0.61, "asymmetry": 0.7, "Vzz_axis": "at 57° to its shortest bond (to O)", "isotope": "59Co", "quadrupole_coupling_size_MHz": 6.22, "highest_NQR_line_MHz": 1.26}, "O1": {"Vzz_1e21_V_per_m2": 10.3, "asymmetry": 0.02, "isotope": "17O", "quadrupole_coupling_size_MHz": 6.36, "highest_NQR_line_MHz": 1.91}, "O2": {"Vzz_1e21_V_per_m2": 10.3, "asymmetry": 0.33, "isotope": "17O", "quadrupole_coupling_size_MHz": 6.41, "highest_NQR_line_MHz": 1.88}, "O3": {"Vzz_1e21_V_per_m2": 10.4, "asymmetry": 0.09, "isotope": "17O", "quadrupole_coupling_size_MHz": 6.41, "highest_NQR_line_MHz": 1.92}, "O4": {"Vzz_1e21_V_per_m2": 10.1, "asymmetry": 0.13, "isotope": "17O", "quadrupole_coupling_size_MHz": 6.24, "highest_NQR_line_MHz": 1.86}}}, "ground_state": {"method": "r²SCAN+U", "program": "dft", "energy_above_hull_meV_per_atom": 27, "magnetic_order": "none"}, "notes_on_the_results": {"notes": ["By Löwdin's projections, Co's d orbitals hold 7.26 electrons, and dxy + dx²−y² − (dxz + dyz)/2 − dz² is −0.02, with z along the axis of Vzz. These counts move charge from anions to cations, so they compare only between sites with like neighbours, and to about 0.03 electron. A positive imbalance makes Vzz more positive, but uneven p orbitals, which aren't counted, often outweigh it.", "Where the asymmetry is near 1, Vzz's sign and axis say little.", "The remaining notes are on the crystal's structure and ground state.", "Another structure of this formula, one built by analogy with a form of LaNdCo₂O₆, in space group Pmc2_1, which starts out like the crystal and relaxes to a lower minimum, lies 8 meV per atom below the crystal."]}, "run_times": {"this_property": ["r²SCAN+U single point with electric field gradients (20 atoms, 200 k-points): 43 s on 4 vCPUs (AMD EPYC).", "r²SCAN+U single point (20 atoms, 200 k-points): 54 s on 4 vCPUs (AMD EPYC).", "Together these used 6.5 vCPU-minutes."]}}